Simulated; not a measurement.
{"formula": "AgScS2", "space_group": "C2/m", "property": "spin–orbit splittings at the band edges", "method": {"name": "r²SCAN with spin–orbit coupling", "program": "dft", "known_error": "In our tests on 11 semiconductors with no atom heavier than tellurium, r²SCAN's split-off energies were typically 5% under the measured ones (in Carrier and Wei, arXiv:cond-mat/0403409), while its gaps are usually too narrow, and its spin splittings have had only one test against measurement (Sakano et al., arXiv:1205.3005)."}, "notes": ["The bands, and so the gap, were made self-consistent with spin–orbit coupling, with no atom moved.", "The crystal has an inversion, which with time reversal keeps every level twofold, so no band's spins are split.", "Coordinates of k are in the reciprocal axes of the conventional cell.", "The remaining notes are on the crystal's structure and ground state.", "r²SCAN puts Cu's and Ag's filled d levels too high, so such a compound's gap is typically 0.6 to 1.1 eV too narrow, and can close."], "values": {"r²SCAN_gap_without_the_coupling_eV": 1.33, "r²SCAN_gap_with_the_coupling_eV": 1.32, "valence_top_at": "Γ", "conduction_bottom_at": "zone-boundary point k = (0.5, 0.5, −0.5)", "valence_spin_splitting_meV": 0, "valence_spin_splitting_coefficient_α_eV_Å": 0, "conduction_spin_splitting_meV": 0, "conduction_spin_splitting_coefficient_α_eV_Å": 0}, "structure": {"cell": {"a": 14.095, "b": 3.744, "c": 6.524, "beta": 101.1}, "sites": [["Ag", "4i", 0.0263, 0, 0.2338], ["Sc", "4i", 0.2538, 0, 0.2495], ["S", "4i", 0.1476, 0, 0.8785], ["S", "4i", 0.3521, 0, 0.6253]], "relaxed_in": "r²SCAN", "starting_structure": "a calculated one from the Alexandria database"}, "ground_state": {"method": "r²SCAN", "program": "dft", "energy_above_hull_meV_per_atom": 0, "magnetic_order": "none"}, "notes_on_the_results": {"notes": ["Without the coupling, neither edge is a threefold level that lies clear of the other bands, so no split-off energy is given."]}, "run_times": {"this_property": ["r²SCAN+SOC single point with band energies (8 atoms, 72 k-points, with a search for the band edges over many further k-points): 9 s on 16 vCPUs (AMD EPYC)."]}}